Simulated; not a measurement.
{"formula": "AcSbF8", "space_group": "P2_1/m", "property": "electric field gradients and quadrupole couplings", "method": {"name": "r²SCAN", "program": "dft", "known_error": "In our tests on 74 crystals, 83 quadrupole couplings of various elements lay typically 10% from the measured ones, and within 25% four times in five, though small ones can be far off."}, "notes": ["The gradients are for atoms at rest. Vzz is the tensor's principal value of largest size. A coupling is the size of eQVzz/h, for the isotope's tabulated quadrupole moment Q (Stone, IAEA, INDC(NDS)-0833, 2021). A site's number counts its element's sites in the structure's order.", "Spin–orbit coupling is left out, which can move the gradients at and beside Sb. In our tests it moved some heavy elements' by next to nothing, and Bi's in Bi₂Se₃ by over half.", "We haven't compared a gradient at Ac with measurement, so the known error doesn't cover it.", "The remaining notes are on the crystal's structure and ground state.", "The gap of a halide in r²SCAN is typically 25 to 35% too narrow, by our tests."], "structure": {"cell": {"a": 6.494, "b": 7.019, "c": 7.487, "beta": 105.45}, "sites": [["Ac", "2e", 0.0856, 0.25, 0.4087], ["Sb", "2e", 0.6937, 0.25, 0.8067], ["F", "2e", 0.4599, 0.25, 0.905], ["F", "2e", 0.5139, 0.25, 0.5611], ["F", "2e", 0.8813, 0.25, 0.0515], ["F", "2e", 0.9436, 0.25, 0.7192], ["F", "4f", 0.1984, 0.5232, 0.6053], ["F", "4f", 0.286, 0.0205, 0.2016]], "relaxed_in": "r²SCAN", "starting_structure": "a guess, made by putting other elements into another crystal's structure, and relaxing or resizing it with learned potentials"}, "values": {"sites": {"Ac": {"Vzz_1e21_V_per_m2": 24.5, "asymmetry": 0.77}, "Sb": {"Vzz_1e21_V_per_m2": -5.92, "asymmetry": 0.23, "Vzz_axis": "towards a neighbouring F", "isotope": "121Sb", "quadrupole_coupling_size_MHz": 77.7, "highest_NQR_line_MHz": 23.1}, "F1": {"Vzz_1e21_V_per_m2": 17.8, "asymmetry": 0.02}, "F2": {"Vzz_1e21_V_per_m2": 16.0, "asymmetry": 0.08}, "F3": {"Vzz_1e21_V_per_m2": 15.8, "asymmetry": 0.06}, "F4": {"Vzz_1e21_V_per_m2": 15.4, "asymmetry": 0.04}, "F5": {"Vzz_1e21_V_per_m2": 2.28, "asymmetry": 0.28}, "F6": {"Vzz_1e21_V_per_m2": 15.6, "asymmetry": 0.09}}}, "ground_state": {"method": "r²SCAN", "program": "dft", "energy_above_hull_meV_per_atom": 0, "magnetic_order": "none"}, "notes_on_the_results": {"notes": ["By Löwdin's projections, Sb's p orbital along the axis of Vzz holds 0.48 electrons, and the two across it 0.48 each on average. These counts move charge from anions to cations, so they compare only between sites with like neighbours, and to about 0.03 electron. In our tests an imbalance of under 0.2 electron followed the gradient poorly."]}, "run_times": {"this_property": ["r²SCAN single point with electric field gradients (20 atoms, 120 k-points): 25 s on 16 vCPUs (Intel Xeon).", "r²SCAN single point (20 atoms, 120 k-points): 23 s on 16 vCPUs (Intel Xeon).", "Together these used 13 vCPU-minutes."]}}